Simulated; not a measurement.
{"formula": "Ti6IrBi2", "space_group": "P-62m", "property": "altermagnetism and spin splitting", "method": {"name": "r²SCAN", "program": "dft", "known_error": "Its classing of a given order agreed with a second analysis for all 137 antiferromagnets in our tests, so it is as sure as the calculated order and structure."}, "notes": ["The values leave out spin–orbit coupling."], "caution": "The crystal's structure or ground state is in some doubt; see the notes after the results.", "values": {"is_altermagnet": false, "largest_spin_moment_within_a_sphere_μB": 0.74}, "structure": {"cell": {"a": 7.479, "c": 3.53}, "sites": [["Ti", "3f", 0.3856, 0, 0], ["Ti", "3g", 0.7569, 0, 0.5], ["Ir", "1a", 0, 0, 0], ["Bi", "2d", "1/3", "2/3", 0.5]], "relaxed_in": "r²SCAN", "starting_structure": "a calculated one from the Open Quantum Materials Database"}, "ground_state": {"method": "r²SCAN", "program": "dft", "energy_above_hull_meV_per_atom": 63, "magnetic_order": "antiferromagnetic"}, "notes_on_the_results": {"notes": ["In the calculated order, spins are opposed in all of the Ti1–Ti1 pairs at 3.53 Å and in 2/3 at 4.02 Å. An element's sites are numbered as they come in the structure. The real crystal's pattern can be another.", "It isn't an altermagnet, since a translation takes one spin's atoms to the other's, which makes the two spins' bands the same at every k-point. None of the orders that were searched is one.", "The remaining notes are on the crystal's structure and ground state.", "Only some starts reach its moments, and DFT often gives such a metal moments that the real one lacks, so this one's may not be real.", "In its magnetic order, a distortion shifts atoms by up to 0.02 Å, which is averaged out in the structure that is given."]}}